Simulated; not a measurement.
{"formula": "Zr2InN", "space_group": "P6_3/mmc", "property": "thermal expansion", "method": {"name": "the quasi-harmonic approximation to first order (Grüneisen's relation), by finite displacements in r²SCAN", "program": "The DFT code for the forces and stresses, with our own scripts for the phonons and their sums", "known_error": "In our test of r²SCAN on 24 metals, mostly elements, the mean coefficient near 300 K was typically 10% from the measured one, and nine in ten were within 27%, while along an axis r²SCAN and PBEsol differed by up to 7 × 10⁻⁶/K in seven metals, and by 17 in a layered one."}, "notes": ["The phonons are frozen waves at 2 special wavevectors, in supercells of up to 32 atoms, with the crystal pulled and pushed by up to 0.8%.", "The modes and the stiffness are kept as at 0 K, so above 300 K a real crystal's coefficient usually rises further than these do.", "The full quasi-harmonic approximation, which lets the crystal soften as it swells and here, as a simplification, takes each frequency as a straight line in the strain, is no surer than the first order.", "In our test, a finer set of wavevectors typically moved the Grüneisen parameter of a group of modes by under 0.1, but by up to 0.4, and its mean frequency by up to 6%.", "The listed modes are at the volume of 0 K, and their Grüneisen parameters are for pressure from all sides. A single mode's is less sure than a group's, above all at a low frequency.", "In a metal the axes are much less sure than their mean.", "Left out are defects, melting and other changes of phase, and any anharmonicity beyond the modes' shift with strain.", "A mean coefficient is over the directions, and at one temperature unless a range is named. The bulk moduli are Reuss's bound. Those at 0 and 300 K are the static lattice's at those temperatures' volumes, so they have only the softening that comes from swelling. The modes are grouped by frequency, and their Grüneisen parameters are weighted by heat capacity. Those, the thermal pressures and any compliances are at the volume of 0 K with zero-point motion, and the mean coefficient is the thermal pressure over three times the modulus there.", "Wavevectors q are in the reciprocal axes of the conventional cell."], "values": {"mean_linear_expansion_at_300_K_1e-6_per_K": 8.2, "expansion_by_axis_at_300_K_1e-6_per_K": {"a": 9.6, "b": 9.6, "c": 5.3}, "thermal_pressure_by_axis_at_300_K_MPa_per_K": {"a": 3.6, "b": 3.6, "c": 3.0}, "compliances_at_0_K_per_TPa": {"S11 + S12": 4.04, "S13": -1.62, "S33": 5.59}, "mean_linear_expansion_by_temperature_1e-6_per_K": {"100 K": 4.8, "200 K": 7.2, "300 K": 8.2, "400 K": 8.7, "500 K": 8.9, "700 K": 9.2, "1000 K": 9.4, "1300 K": 9.5}, "mean_linear_expansion_from_300_to_1000_K_1e-6_per_K": 9.0, "fully_quasi_harmonic_expansion_at_300_K_1e-6_per_K": 8.5, "electrons_part_of_expansion_1e-6_per_K": 0.1, "mean_gruneisen_parameter_at_300_K": 1.63, "mean_frequency_by_third_of_the_modes_cm-1": {"lowest": 107, "middle": 184, "highest": 413}, "gruneisen_parameter_by_third_of_the_modes": {"lowest": 1.7, "middle": 1.6, "highest": 1.6}, "part_of_mean_expansion_by_third_of_the_modes_1e-6_per_K": {"lowest": 3.1, "middle": 2.9, "highest": 2.1}, "thermal_pressure_at_300_K_MPa_per_K": 3.4, "zero_point_swelling_percent_of_volume": 0.45, "volume_at_300_K_Å3_per_atom": 17.64, "density_at_300_K_g_per_cm3": 7.33, "static_bulk_modulus_GPa": 142, "bulk_modulus_at_0_K_GPa": 139, "bulk_modulus_at_300_K_GPa": 137, "heat_capacity_at_constant_pressure_at_300_K_J_per_K_mol_atoms": 22.5, "specific_heat_at_300_K_J_per_g_K": 0.289, "electrons_part_of_heat_capacity_J_per_K_mol_atoms": 0.3, "calculated_wavevectors": [{"at": "q = (1/4, 0, 1/2)", "percent_of_zone": 50.0, "modes_as_cm-1_and_gruneisen_parameter": [[69, 1.8], [69, 1.8], [88, 1.3], [88, 1.3], [109, 1.7], [109, 1.7], [123, 1.7], [123, 1.7], [148, 1.8], [148, 1.8], [166, 1.4], [166, 1.4], [170, 1.86], [170, 1.86], [191, 1.8], [191, 1.8], [238, 1.53], [238, 1.53], [424, 1.6], [424, 1.6], [483, 1.53], [483, 1.53], [506, 1.46], [506, 1.46]]}, {"at": "q = (1/4, 1/4, 1/2)", "percent_of_zone": 50.0, "modes_as_cm-1_and_gruneisen_parameter": [[87, 1.5], [87, 1.5], [104, 1.8], [104, 1.8], [127, 1.8], [127, 1.8], [167, 2.1], [167, 2.1], [175, 1.9], [175, 1.9], [183, 1.39], [183, 1.39], [208, 1.29], [208, 1.29], [216, 1.47], [216, 1.47], [233, 1.57], [233, 1.57], [437, 1.54], [437, 1.54], [483, 1.71], [483, 1.71], [501, 1.51], [501, 1.51]]}]}, "measured": ["Measured: density 7.53 g/cm³ (theoretical density from lattice parameters).", "Measured: density 7.53 g/cm³ (hexagonal, X-ray density)."], "structure": {"cell": {"a": 3.29, "c": 14.915}, "sites": [["Zr", "4f", "1/3", "2/3", 0.5839], ["In", "2c", "1/3", "2/3", 0.25], ["N", "2a", 0, 0, 0]], "relaxed_in": "r²SCAN", "starting_structure": "a calculated one from the Materials Project"}, "ground_state": {"method": "r²SCAN", "program": "dft", "energy_above_hull_meV_per_atom": 0, "magnetic_order": "none"}, "notes_on_the_results": {"notes": ["The wavevectors were chosen by the learned potentials PET-OMAD and PET-MAD, which give 8.7 and 9.2 × 10⁻⁶/K for the mean coefficient, on structures that the potentials relaxed and DFT didn't. In our tests such a set typically missed a denser one's mean coefficient by 1%, and one time in ten by 4%, and an axis by three times as much.", "No mode at these wavevectors has a negative Grüneisen parameter.", "In DFT the crystal has no imaginary mode at the wavevectors that were calculated for these numbers, near the volume that zero-point motion gives it. The electrons are smeared by 0.25 eV, which can hide an instability that comes from states near the Fermi level. The crystal is stable throughout the zone in the learned potentials PET-OMAD, PET-MAD and PET-OMat, on structures that the potentials relaxed and DFT didn't.", "A separate calculation of its harmonic spectrum, by frozen waves, found no imaginary mode at its own wavevectors."]}, "run_times": {"this_property": ["The learned potential PET-OMAD, relaxation, and quasi-harmonic phonons in supercells (8-atom unit cell): 2.2 min on 4 vCPUs (AMD EPYC).", "The learned potential PET-MAD, relaxation, and quasi-harmonic phonons in supercells (8-atom unit cell): 2.7 min on 4 vCPUs (AMD EPYC).", "The learned potential PET-OMat, relaxation, and quasi-harmonic phonons in supercells (8-atom unit cell): 2.1 min on 4 vCPUs (AMD EPYC).", "r²SCAN single point, 12 runs (8 atoms, 900 k-points): 17 to 26 s each on 4 vCPUs (AMD EPYC), summing to 4.3 min.", "r²SCAN single point, 28 runs (32 atoms): from 33 s (50 k-points) to 51 s (56 k-points) on 16 vCPUs (AMD EPYC), summing to 19 min.", "Together these used 5.8 vCPU-hours."]}}